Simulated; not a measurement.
{"formula": "Na3USn2S6", "space_group": "C2/m", "property": "magnetic ordering temperature, exchange couplings and magnons", "method": {"name": "r²SCAN fit to collinear orders' energies, with a classical Monte Carlo", "program": "The DFT code and UppASD 6.0.2", "known_error": "Our tests had too few crystals with such spins to give its error."}, "notes": ["These values belong to the calculated collinear order, which may well not be the real one, and another order would have others.", "The couplings are from the energies of collinear orders, with the relaxed crystal held. 10 runs were made, in cells of up to 24 atoms. The k-meshes have 32 to 40 points.", "The Curie–Weiss temperature is much rougher than an ordering temperature, and can have the wrong sign where couplings compete.", "With the same couplings, quantum spins S would have mean-field and Curie–Weiss temperatures (S + 1)/S times as large as these classical ones.", "The remaining notes are on the crystal's structure and ground state.", "A partly filled 5f shell has several states in r²SCAN, and a calculation can end in one that is up to 0.1 eV per atom above the lowest, with another gap and another ranking of the magnetic orders.", "The ground state's moments on uranium are the spins alone, without the orbital moments that spin–orbit coupling brings. The real moments on uranium, and their order, may be quite different, or they may vanish.", "r²SCAN puts the filled 5f levels of uranium too high and the empty ones too low, so the real gap may be much wider than r²SCAN's.", "With spin–orbit coupling a gap in r²SCAN is usually too narrow, so it needn't be nearer the real one than the gap without.", "r²SCAN can choose the wrong magnetic order, or give one to a crystal that really has none."], "caution": "Some of these results are doubtful; see the notes after them.", "values": {"neel_temperature_K": null}, "structure": {"cell": {"a": 7.119, "b": 12.343, "c": 6.885, "beta": 110.37}, "sites": [["Na", "2a", 0, 0, 0], ["Na", "4g", 0, 0.3279, 0], ["U", "2d", 0, 0.5, 0.5], ["Sn", "4h", 0, 0.1654, 0.5], ["S", "4i", 0.2672, 0, 0.7255], ["S", "8j", 0.2314, 0.3457, 0.73]], "relaxed_in": "r²SCAN", "starting_structure": "a calculated one from the Alexandria database"}, "ground_state": {"method": "r²SCAN", "program": "dft", "energy_above_hull_meV_per_atom": 26, "magnetic_order": "antiferromagnetic"}, "notes_on_the_results": {"notes": ["Because of the f moments of U, none of the figures below is given as a value.", "They are fitted to E = −Σ J e·e over pairs of unit vectors, so a positive J favours parallel spins. There are 5 couplings, out to 9.0 Å, which take in those of longer bonds. They have as many terms as there are energies, so nothing tests the fit. The spins are U 1.0 μB, by the orders' net moments. Spin–orbit coupling is left out, and the functional describes the f moments of U badly, so what follows may be far from the truth.", "The chief couplings in meV, each with the first atom's number of such neighbours and how their spins lie: U–U −0.02 (2 at 6.88 Å, parallel), −0.50 (6 at 7.12 Å, 67% opposed), −0.11 (2 at 8.00 Å, opposed), −0.04 (4 at 9.01 Å, half opposed).", "All of one atom's couplings add up to: U +1.18 meV. In such a sum each counts as positive where it favours this order. In the model, parallel spins lie 2.3 meV per spin above this order, with the structure held.", "Cooled in UppASD, the model ends in a spiral or canted state, 0.24 meV per spin below this order. That gain is 28.7% of the cooled state's energy. In that state the U–U pairs at 7.12 Å that are parallel in this order have a mean cosine of −0.50, and the U–U pairs at 7.12 Å that are opposed in this order have a mean cosine of −0.50.", "In a classical Monte Carlo (UppASD) the cooled state orders at 3.0 K, against 6.4 K in mean field. That state isn't the collinear order that was calculated. The Curie–Weiss temperature is −13 K for these classical spins."]}, "run_times": {"this_property": ["r²SCAN single point, 10 runs (24 atoms, spin-polarised): from 12 s (36 k-points) to 34 s (32 k-points) on 16 vCPUs (Intel Xeon), summing to 4.2 min.", "UppASD, classical Heisenberg Monte Carlo temperature scan with the model's ground state (2 spins and 14 couplings per cell, supercells of some thousands of spins): 1.9 min on 16 vCPUs (AMD EPYC).", "Together these used 96 vCPU-minutes."]}}